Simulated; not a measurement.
{"formula": "CaAuInAl", "space_group": "Cmc2_1", "property": "Mössbauer parameters", "of": {"nucleus": "197Au"}, "method": {"name": "r²SCAN", "program": "dft", "known_error": "Those of linear gold(I) were 11 to 38% too small, and those of square-planar gold(III) up to 1.9 mm/s off, most of all where the measured one is near zero."}, "notes": ["Spin–orbit coupling is left out, which can move the gradients at and beside Au and In. In our tests it moved some heavy elements' by next to nothing, and Bi's in Bi₂Se₃ by over half.", "Where the asymmetry is near 1, the signs and Vzz's axis say little.", "The line was fitted to shifts from −1.47 to +2.45 mm/s, so one outside that range may be further off."], "values": {"sites": {"Au": {"isomer_shift_mm_per_s": null, "quadrupole_splitting_mm_per_s": 0.83, "Vzz_1e21_V_per_m2": 6.91, "asymmetry": 0.94, "Vzz_axis": "at 59° to its shortest bond (to Al)"}}}, "structure": {"cell": {"a": 4.487, "b": 10.616, "c": 7.283}, "sites": [["Ca", "4a", 0, 0.076, 0], ["Au", "4a", 0, 0.2105, 0.4796], ["In", "4a", 0, 0.3788, 0.1848], ["Al", "4a", 0, 0.3478, 0.7919]], "relaxed_in": "r²SCAN", "starting_structure": "a calculated one from the Open Quantum Materials Database"}, "ground_state": {"method": "r²SCAN", "program": "dft", "energy_above_hull_meV_per_atom": 44, "magnetic_order": "none"}, "notes_on_the_results": {"notes": ["The parameters are for atoms at rest. Velocities are for the γ ray of 77.3 keV. The splitting has the sign of eQVzz, for the ground level's tabulated quadrupole moment Q of +547 mb (Stone, IAEA, INDC(NDS)-0833, 2021).", "At Au the isomer shift comes out as +4.10 mm/s.", "By Löwdin's projections in the DFT code, Au's d orbitals hold 9.56 electrons, and dxy + dx²−y² − (dxz + dyz)/2 − dz² is +0.01, with z along the axis of Vzz. These counts move charge from anions to cations, so they compare only between sites with like neighbours, and to about 0.03 electron. A positive imbalance makes Vzz more positive, but uneven p orbitals, which aren't counted, often outweigh it.", "The isomer shift is against a source in Pt, from the density at the nucleus by a straight line that is fitted to the measured shifts of 12 sites. It misses those by nearly a fifth of their range, so the shift isn't given as a value."]}, "run_times": {"this_property": ["r²SCAN single point with electric field gradients (8 atoms, 2,240 k-points): 68 s on 4 vCPUs (Intel Xeon).", "r²SCAN single point with electric field gradients on a coarser k-mesh as a check (8 atoms, 1,080 k-points): 27 s on 4 vCPUs (AMD EPYC).", "r²SCAN single point (8 atoms, 540 k-points): 30 s on 4 vCPUs (AMD EPYC).", "Together these used 8.3 vCPU-minutes."]}}